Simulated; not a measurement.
{"formula": "EuNiO3", "space_group": "Pnma", "property": "plasma frequency and Fermi velocity", "method": {"name": "r²SCAN+U (U = 2.4 eV on Ni)", "program": "The DFT code and BoltzTraP2 26.3.1", "known_error": "In our tests on 28 metals, its plasma frequencies missed the measured ones by 13% in the median and were mostly too high, most of all in the magnets Fe and FeSn, at 1.7 and 2.6 times the measured."}, "notes": ["BoltzTraP2 interpolated the bands from 15840 irreducible k-points. The sums over the Fermi surface are at 300 K, without spin–orbit coupling. The plasma frequency is Drude's, unscreened. All electrons are taken to have one mean free path λ, which isn't calculated. Correlations that make electrons heavier are left out.", "These figures depend on the U, and this method can leave a real Mott insulator metallic.", "These are the figures of the magnetic order that is given, and can change much with that order.", "The remaining notes are on the crystal's structure and ground state.", "r²SCAN can make the volume of a compound of divalent Eu 5% too small. It also binds trivalent Eu too weakly, by about 0.6 eV for each Eu atom beyond its usual error, in our test against measurement.", "r²SCAN+U can choose the wrong magnetic order, or give one to a crystal that really has none."], "caution": "Some of these results are doubtful; see the notes after them.", "structure": {"cell": {"a": 5.372, "b": 7.586, "c": 5.332}, "sites": [["Eu", "4c", 0.0433, 0.25, 0.4946], ["Ni", "4a", 0, 0, 0], ["O", "4c", 0.4876, 0.25, 0.5744], ["O", "8d", 0.2001, 0.537, 0.7007]], "relaxed_in": "r²SCAN+U (U = 2.4 eV on Ni)", "starting_structure": "a calculated one from the Materials Project"}, "values": {"plasma_frequency_eV": 2.16, "rms_fermi_velocity_1e5_m_per_s": 3.34, "resistivity_times_mean_free_path_1e-16_ohm_m2": 38.1, "lowest_plasma_frequency_eV": 1.92, "highest_plasma_frequency_eV": 2.39, "resistivity_times_mean_free_path_along_best_axis_1e-16_ohm_m2": 32.6, "resistivity_times_mean_free_path_along_worst_axis_1e-16_ohm_m2": 43.5, "spin_polarisation_of_current_percent": 100}, "ground_state": {"method": "r²SCAN+U", "program": "dft", "energy_above_hull_meV_per_atom": 0, "magnetic_order": "ferromagnetic"}, "notes_on_the_results": {"notes": ["The plasma frequency is 2.39 eV along b, 2.15 along a and 1.92 along c, with a root mean square of 2.16.", "The resistivity times λ is 32.6 × 10⁻¹⁶ Ω m² along b, 39.9 along a and 43.5 along c, with a harmonic mean of 38.1.", "The mean plasma frequency is 2.16 eV for the majority spin and 0.00 eV for the minority spin, which add in squares. In these sums the two spins have 0.17 and 0.00 states per eV and atom. With one relaxation time, the current's spin polarisation is 100%, in favour of the majority spin.", "r²SCAN+U puts europium's filled 4f states too high, so the real crystal may be a semiconductor, with no Fermi surface.", "The remaining notes are on the crystal's structure and ground state.", "Learned potentials relaxed some other structures of this formula and put them higher, and DFT didn't calculate them, so one may still be lower.", "Its Eu has a moment of about 6 μB, which marks it as trivalent, or nearly so. The real trivalent ion has no moment in its ground state, since its orbital moment, which is left out here, cancels its spin. r²SCAN+U also puts its one empty majority-spin 4f level at or just above the Fermi level, which closes any real gap or makes it far too narrow.", "r²SCAN puts europium's filled 4f states too high, which often closes a gap, and then makes its magnetic order unreliable. In that functional the crystal's electrons nearly fill whole bands, so the real one may well be a semiconductor."]}, "run_times": {"this_property": ["r²SCAN+U single point with band energies, 108 runs (20 atoms, 392 k-points, spin-polarised): from 25 s (bands at 72 k-points) to 80 s (bands at 304 k-points) on 16 vCPUs (AMD EPYC), summing to 1.7 h.", "BoltzTraP2, band interpolation and Boltzmann transport, 5 runs (20 atoms): from 3 s (14 bands, 175 irreducible k-points) to 56 s (14 bands, 2,817 irreducible k-points) on 4 vCPUs, summing to 83 s.", "BoltzTraP2, band interpolation and Boltzmann transport, 2 runs (20 atoms, 14 bands): 3.9 min (7,875 irreducible k-points) and 18 min (15,840 irreducible k-points) on 32 vCPUs (AMD EPYC).", "Together these used 39 vCPU-hours."]}}